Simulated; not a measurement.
{"formula": "Sc2TeSe2", "space_group": "Immm", "property": "surface energy and band edges", "of": {"face": "(0 1 1)", "termination": "Se, with Sc at 0.72 Å beneath it as cut"}, "method": {"name": "r²SCAN+rVV10 on a slab, with HSE06 for the band edges that are marked so", "program": "dft", "known_error": "In our tests on ten faces, ionisation energies were on average 0.4 eV off in HSE06 and 0.8 in r²SCAN, and up to 1.1 and 1.7 too low (MgO), and seven faces' affinities 0.3 and 0.4 eV off on average, and up to 0.9 and 1.2; the surface energy is untested."}, "notes": ["The cut breaks 7.4 Sc–Se (2.69 Å) bonds per nm², for the two new faces together.", "The slab is bare and stoichiometric. A learned potential (PET-OMat) chose its cut and starting positions, from which r²SCAN+rVV10 relaxed it, with its middle held. A reconstruction may have been missed.", "The remaining notes are on the crystal's structure and ground state.", "Without spin–orbit coupling, a narrow gap in r²SCAN+rVV10 of a compound of Sb, Te, Hg or Tl can be too wide as well as too narrow.", "With spin–orbit coupling a gap in r²SCAN+rVV10 is usually too narrow, so it needn't be nearer the real one than the gap without."], "values": {"surface_energy_J_per_m2": 0.46, "ionisation_energy_eV": 5.54, "electron_affinity_eV": 4.64, "ionisation_energy_hse06_eV": 5.72, "electron_affinity_hse06_eV": 4.39, "gap_at_face_eV": 0.9, "tensile_surface_stress_averaged_over_directions_N_per_m": 0.3, "outer_atoms_move_out_from_slab_middle_A": {"Se": -0.04}}, "structure": {"cell": {"a": 3.96, "b": 5.354, "c": 12.522}, "sites": [["Sc", "4i", 0, 0, 0.1687], ["Te", "2b", 0, 0.5, 0.5], ["Se", "4j", 0.5, 0, 0.3142]], "relaxed_in": "r²SCAN+rVV10", "starting_structure": "a calculated one, made by putting other elements into a structure from the Materials Project or the Crystallography Open Database and relaxing it with the learned potential PET-OMat", "slab": {"atoms": 25, "thickness_A": 24.6, "surface_cell": {"a": 3.96, "b": 7.09, "gamma": 73.8}}}, "ground_state": {"method": "r²SCAN+rVV10", "program": "dft", "energy_above_hull_meV_per_atom": 33, "magnetic_order": "none"}, "notes_on_the_results": {"notes": ["The values leave out spin–orbit coupling, which takes the crystal's gap from 0.90 to 0.75 eV, and can move both band edges."]}, "run_times": {"this_property": ["The learned potential PET-OMat, first guess at the structure, which DFT may not use (5 atoms): 8 s on 4 vCPUs (AMD EPYC).", "The learned potential PET-OMat, screening and relaxations of candidate slabs, 3 runs (at most 128 atoms): from 29 s (1 face) to 2.7 min (14 faces) on 16 vCPUs (AMD EPYC), summing to 3.9 min.", "r²SCAN+rVV10 relaxation in a fixed cell, 6 runs (cell with vacuum): from 16 s (15 atoms, 36 k-points, 5 steps) to 37 s (40 atoms, 12 k-points, 6 steps) on 16 vCPUs (AMD EPYC), summing to 2.7 min.", "r²SCAN+rVV10 single point, 7 runs: from 13 s (10 atoms, 150 k-points) to 27 s (40 atoms, 24 k-points, cell with vacuum) on 16 vCPUs (AMD EPYC), summing to 2.3 min.", "r²SCAN+rVV10 single point, 5 runs: from 13 s (5 atoms, 224 k-points) to 47 s (30 atoms, 10 k-points, cell with vacuum) on 4 vCPUs (AMD EPYC), summing to 1.9 min.", "r²SCAN+rVV10 single point with band energies, 3 runs (cell with vacuum): from 39 s (30 atoms, 25 k-points, bands at 20 k-points) to 45 s (40 atoms, 24 k-points, bands at 21 k-points) on 16 vCPUs (AMD EPYC), summing to 2.1 min.", "r²SCAN+rVV10 single point with band energies, 2 runs (5 atoms, bands at 1 k-point): 8 s (135 k-points) and 8 s (144 k-points) on 4 vCPUs (AMD EPYC).", "HSE06 single point with band energies (5 atoms, 135 k-points, bands at 8 k-points): 21 s on 16 vCPUs (AMD EPYC).", "HSE06 single point, 3 runs (cell with vacuum): from 6.1 min (15 atoms, 15 k-points) to 19 min (30 atoms, 10 k-points) on 16 vCPUs (AMD EPYC), summing to 32 min.", "Together these used 12 vCPU-hours.", "These runs were for 3 cuts of its faces together."]}}